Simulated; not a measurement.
{"formula": "AgFeS2", "space_group": "I-42d", "property": "relaxed structure and formation energy", "method": {"name": "r²SCAN", "program": "dft", "known_error": "On compounds other than oxides and halides in our tests, it missed measured formation enthalpies by 0.06 eV per atom and volumes by 1.6% on average. Its competing phases and elements may have used any of our builds. Put on one zero, their energies agreed within 0.13 meV per atom in nine of ten, but about one magnetic run in fifty ended in another state."}, "notes": ["A learned potential took the relaxation's first steps, and DFT finished it. No distortion of lower symmetry was looked for, except any that an order of spins or orbitals brings, so the crystal may be unstable against one.", "The hull is built from a list of measured and predicted phases of these elements, in the same method. Most of those were relaxed by a learned potential and then loosely by DFT, which in a few left the potential's cell as it was.", "In our tests the cohesive energies of 22 transition metals missed by 0.4 eV per atom on average, and a compound carries its elements' errors in proportion.", "r²SCAN's large moments can open a gap in a chalcogenide or pnictide of Fe, Co or Ni that is really a metal, as FeSe is, though a real gap may also be over twice as wide.", "r²SCAN can choose the wrong magnetic order, or give one to a crystal that really has none."], "values": {"formation_energy_eV_per_atom": -0.443, "energy_above_hull_meV_per_atom": 0, "cohesive_energy_eV_per_atom": 3.8, "band_gap_eV": 0.77, "gap_is_direct": false, "least_direct_gap_eV": 1.13, "density_g_per_cm3": 4.55, "volume_Å3_per_atom": 20.77, "magnetic_order": "antiferromagnetic", "kind_of_order_is_decided_in_this_method": true, "net_moment_μB_per_formula_unit": 0.0, "dimensions_of_bonding": 3, "is_polar": false, "nearest_neighbours_Å": {"Fe–S": 2.24, "Ag–S": 2.54}, "neighbours": {"Ag": "4 S at 2.54 Å [AgS₄ tetrahedron, angles 105 to 118°]", "Fe": "4 S at 2.24 Å [FeS₄ tetrahedron]", "S": "2 Fe at 2.24 Å (118° apart) and 2 Ag at 2.54 Å"}, "shortest_distances_of_other_pairs_Å": {"Ag–Ag": 3.84, "Ag–Fe": 3.84, "Fe–Fe": 3.84}, "lowest_mixture_of_other_formulas": [{"formula": "AgFe2S3", "space_group": "P2_1/c", "share_of_atoms": 0.5, "formation_energy_eV_per_atom": -0.503, "structure_is_from": "the Materials Project"}, {"formula": "Ag2S", "space_group": "Cmcm", "share_of_atoms": 0.25, "formation_energy_eV_per_atom": -0.125, "structure_is_from": "the Materials Project"}, {"formula": "FeS2", "space_group": "Pnnm", "share_of_atoms": 0.25, "formation_energy_eV_per_atom": -0.518, "structure_is_from": "the Materials Project"}], "energy_above_that_mixture_meV_per_atom": -30}, "measured": ["Measured at an unlisted temperature: a = 5.660 Å and c = 10.300 Å (Zhurnal Tekhnicheskoi Fiziki 28, 233, 1958; COD 1509337). The relaxed volume is 0.7% larger. In the measured cell, the relaxed fractional coordinates put every atom within 0.03 Å of its measured place.", "Measured on FeAgS2 (I-42d): band gap 0.88 eV (nanostructure, optical measurements on nanowire ensembles).", "Measured: density 4.53 g/cm³ (chalcopyrite).", "Measured: volume 20.04 Å³/atom (diffraction).", "Measured: volume 20.62 Å³/atom (diffraction)."], "structure": {"cell": {"a": 5.653, "c": 10.398}, "sites": [["Ag", "4a", 0, 0, 0], ["Fe", "4b", 0, 0, 0.5], ["S", "8d", 0.2947, 0.25, 0.125]], "relaxed_in": "r²SCAN", "before_relaxation": {"source": "a measured one from the Crystallography Open Database", "space_group": "I-42d", "cell": {"a": 5.66, "c": 10.3}, "sites": [["Ag", "4a", 0, 0, 0], ["Fe", "4b", 0, 0, 0.5], ["S", "8d", 0.29, 0.25, 0.125]]}}, "notes_on_the_results": {"notes": ["Through its 4 S, Ag shares corners with 4 Ag (Ag–S–Ag 98°) and 8 Fe. Through its 4 S, Fe shares corners with 8 Ag and 4 Fe (Fe–S–Fe 118°).", "The formation energy is relative to fcc Ag, ferromagnetic bcc Fe and orthorhombic S₈.", "The FeS₂ in the mixture lies 11 meV per atom below its usual form, which is in space group Pa-3 (COD 7700358).", "Another structure of this formula, one from the Materials Project in space group Cm, lies 121 meV per atom above the crystal.", "The relaxed crystal is itself among the listed phases, one from the Materials Project, and the Materials Project or the COD lists a sample in its space group.", "The band gap is indirect, from the zone-boundary point k = (0.5, 0.5, 0) to the zone-boundary point k = (0, 0, 1). The least direct gap lies at the zone-boundary point k = (0.5, 0.5, 0). Here k is in the reciprocal axes of the conventional cell."]}, "run_times": {"relaxation_and_ground_state": ["r²SCAN single point, 12 runs (8 atoms): from 8 s (245 k-points, light settings) to 29 s (600 k-points, spin-polarised) on 4 vCPUs (AMD EPYC), summing to 2.8 min.", "r²SCAN single point, 4 runs (16 atoms, 128 k-points, spin-polarised, light settings): 11 to 19 s each on 16 vCPUs (AMD EPYC), summing to 57 s.", "r²SCAN relaxation, 3 runs (spin-polarised): from 8 s (8 atoms, 5×5×5 k-mesh, 5 steps) to 21 s (16 atoms, 60 k-points, 5 steps) on 16 vCPUs (AMD EPYC), summing to 43 s.", "r²SCAN single point with band energies (8 atoms, 245 k-points, bands at 128 k-points, spin-polarised): 20 s on 16 vCPUs (AMD EPYC).", "r²SCAN single point with band energies (8 atoms, 245 k-points, bands at 18 k-points, spin-polarised): 23 s on 4 vCPUs (AMD EPYC).", "Together these used 45 vCPU-minutes."]}}